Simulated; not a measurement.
{"formula": "FeAs2", "space_group": "Pnnm", "property": "point defect", "of": {"defect": "Sn on As's site"}, "method": {"name": "DD-RSH-CAM supercell at one k-point, with the atoms held where r²SCAN left them after a search in PBEsol, and corrected for its size", "program": "VASP 6.6.1, with our DFT code for the band gap and the permittivities, and pydefect 0.10.1 for the correction", "known_error": "Four deep acceptors' levels were 0.4 to 1.2 eV deeper than measured."}, "notes": ["Charges from +3 to −1 were calculated, in a supercell of 48 atoms whose images lie 9.8 Å apart. There, at one mean-value k-point, away from Γ, VASP relaxed 16 defect structures with PBEsol, and then, with r²SCAN, the best at each charge that the defect held. A relaxation stops, often at its first step in the second functional, once it is predicted to gain under 4 meV more in the first or 8 meV in the second, and that gain is counted. One that runs out of steps may have up to 50 meV left. The size correction (after Kumagai and Oba) uses a static permittivity of 31 to 42 by axis.", "VASP then ran DD-RSH-CAM on three of the defect's structures and on the perfect cell, with the atoms held. Those are the states that were stable in r²SCAN or might become so, and the hybrid hasn't tested any other charge. The valence-band top is the perfect cell's highest level, moved by r²SCAN's step from its k-point to the true top, and the gap of 1.6 eV is DD-RSH-CAM's by our DFT code. DD-RSH-CAM's share of exact exchange falls from 100% at short range to 5% at long range, which is the inverse of the crystal's electronic permittivity, and is half way between at 0.3 Å. Where a band edge is made of d levels whose shell isn't full, DD-RSH-CAM's gap can be far too wide: by 1 to 3 eV in the monoxides from MnO to NiO (Liu et al., 2020, J. Phys.: Condens. Matter 32, 015502). In our tests it is 0.7 eV too wide in TiO₂, whose shell is empty, and in LiCoO₂, whose cobalt has no moment, it is 6.5 eV where HSE06 gives 4.2."], "caution": "Some of these results are doubtful; see the notes after them.", "structure": {"cell": {"a": 5.25, "b": 5.966, "c": 2.873}, "sites": [["Fe", "2a", 0, 0, 0], ["As", "4g", 0.1787, 0.363, 0]], "relaxed_in": "r²SCAN", "starting_structure": "a measured one from the Crystallography Open Database"}, "values": {"stable_charges": null, "transition_levels": null}, "ground_state": {"method": "r²SCAN", "program": "our DFT code", "energy_above_hull_meV_per_atom": 0, "magnetic_order": "none"}, "notes_on_the_results": {"notes": ["Its levels in DD-RSH-CAM aren't settled, since not every run finished soundly.", "Counting from the valence-band top, the study from r²SCAN's energies, in HSE06's gap of 1.3 eV, has (+1/−1) unsettled at 0.60 eV. Not all of that study's levels are settled.", "These further numbers aren't settled. By DD-RSH-CAM's own states, at +1 and −1, the charge is +1 throughout the gap.", "The remaining notes are on the crystal's structure and ground state.", "At its size, the gap in r²SCAN is typically 20 to 40% too narrow, by our tests, and can be under half the real one."]}, "run_times": {"this_property": ["Our DFT code, r²SCAN DFPT permittivity and Born charges with their ground state (6 atoms, 440 k-points, further k-points of its own for the field's response): 27 s on 16 vCPUs (AMD EPYC).", "Our DFT code, RPA@r²SCAN dielectric matrix at one q-point with its ground state (6 atoms, 4 k-points, 808 empty bands, 150 eV screening cutoff): 12 s on 4 vCPUs (AMD EPYC).", "Our DFT code, DD-RSH-CAM single point (6 atoms, 250 k-points): 65 s on 16 vCPUs (AMD EPYC).", "Our DFT code, DD-RSH-CAM's screened stand-in single point with band energies (6 atoms, 250 k-points, bands at 5 k-points): 91 s on 16 vCPUs (Intel Xeon).", "Our DFT code, r²SCAN single point (6 atoms, 108 k-points): 5 s on 4 vCPUs (AMD EPYC).", "Our DFT code, HSE06 single point with band energies (6 atoms, 250 k-points, bands at 5 k-points): 1.9 min on 16 vCPUs (AMD EPYC).", "Our DFT code, r²SCAN single point with band energies (6 atoms, 250 k-points, bands at 4 k-points): 8 s on 4 vCPUs (AMD EPYC).", "Our DFT code, r²SCAN DFPT Γ-point phonons, permittivity and Born charges with their ground state (6 atoms, 440 k-points, further k-points of its own for the field's response): 33 s on 16 vCPUs (AMD EPYC).", "pydefect, finite-size charge corrections, 20 runs: 2 to 3 s each on 4 vCPUs (AMD EPYC), summing to 46 s.", "Its runs, timed or not, include those on the perfect crystal, and the semilocal search for the defect's structures."]}}